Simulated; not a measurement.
{"formula": "CaAlB3O7", "space_group": "Cmme", "property": "electric field gradients and quadrupole couplings", "method": {"name": "r²SCAN", "program": "dft", "known_error": "In our tests on 74 crystals, 83 quadrupole couplings of various elements lay typically 10% from the measured ones, and within 25% four times in five, though small ones can be far off."}, "notes": ["The gradients are for atoms at rest. Vzz is the tensor's principal value of largest size. A coupling is the size of eQVzz/h, for the isotope's tabulated quadrupole moment Q (Stone, IAEA, INDC(NDS)-0833, 2021). A site's number counts its element's sites in the structure's order.", "The remaining notes are on the crystal's structure and ground state.", "The gap in r²SCAN is typically 20 to 30% too narrow, by our tests."], "caution": "Some of these results are doubtful; see the notes after them.", "values": {"sites": {"Ca": {"Vzz_1e21_V_per_m2": 3.5, "asymmetry": 0.78, "isotope": "43Ca", "quadrupole_coupling_size_MHz": 3.45, "highest_NQR_line_MHz": 0.691}, "Al": {"Vzz_1e21_V_per_m2": -3.51, "asymmetry": 0.53, "Vzz_axis": "towards a neighbouring O", "isotope": "27Al", "quadrupole_coupling_size_MHz": 12.4, "highest_NQR_line_MHz": 3.56}, "B1": {"Vzz_1e21_V_per_m2": -0.067, "asymmetry": 0.89, "isotope": "11B", "quadrupole_coupling_size_MHz": 0.065, "highest_NQR_line_MHz": 0.037}, "B2": {"Vzz_1e21_V_per_m2": -0.94, "asymmetry": 0.69, "isotope": "11B", "quadrupole_coupling_size_MHz": 0.924, "highest_NQR_line_MHz": 0.497}, "O1": {"Vzz_1e21_V_per_m2": 9.6, "asymmetry": 0.02, "isotope": "17O", "quadrupole_coupling_size_MHz": 5.94, "highest_NQR_line_MHz": 1.78}, "O2": {"Vzz_1e21_V_per_m2": 7.13, "asymmetry": 0.03, "isotope": "17O", "quadrupole_coupling_size_MHz": 4.42, "highest_NQR_line_MHz": 1.32}, "O3": {"Vzz_1e21_V_per_m2": -7.15, "asymmetry": 0.9, "isotope": "17O", "quadrupole_coupling_size_MHz": 4.43, "highest_NQR_line_MHz": 1.19}}}, "structure": {"cell": {"a": 7.959, "b": 11.717, "c": 4.368}, "sites": [["Ca", "4e", 0.25, 0.25, 0], ["Al", "4c", 0, 0, 0], ["B", "4b", 0.25, 0, 0.5], ["B", "8m", 0, 0.1367, 0.4578], ["O", "4g", 0, 0.25, 0.329], ["O", "8m", 0, 0.1313, 0.7761], ["O", "16o", 0.1466, 0.073, 0.3]], "relaxed_in": "r²SCAN", "starting_structure": "a measured one from the Crystallography Open Database"}, "ground_state": {"method": "r²SCAN", "program": "dft", "energy_above_hull_meV_per_atom": 0, "magnetic_order": "none"}, "notes_on_the_results": {"notes": ["By Löwdin's projections, Al's p orbital along the axis of Vzz holds 0.44 electrons, and the two across it 0.39 each on average. These counts move charge from anions to cations, so they compare only between sites with like neighbours, and to about 0.03 electron. So small an imbalance says little about the gradient.", "Where the asymmetry is near 1, Vzz's sign and axis say little."]}, "run_times": {"this_property": ["r²SCAN single point with electric field gradients (24 atoms, 224 k-points): 3 s on 16 vCPUs (AMD EPYC).", "r²SCAN single point (24 atoms, 224 k-points): 5 s on 16 vCPUs (AMD EPYC).", "Together these used 2.1 vCPU-minutes."]}}